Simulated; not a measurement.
{"fragment": "Al(CH3)2F", "formula": "AlC2H6F", "face": "Pt(111)", "about": "Part of a network of reactions for the thermal atomic layer deposition of Pt on itself. The slab was cut from the crystal at rev-vdW-DF2's lattice (a = 3.954 Å), and is 6.8 Å thick, with its lowest 50% of atoms held. In rev-vdW-DF2's tests of this slab with Cl, CO and an adatom, a finer k-mesh than the energies' moved an energy of adsorption by up to 0.02 eV (1.5%), a wider cell (where the site was the same) by 0.03 eV (1.7%), and more held layers by 0.04 eV (2.7%), where the percentages are of those energies' mean size.", "method": "Plane-wave PAW DFT. rev-vdW-DF2 made the structures and vibrations, from starts that learned potentials proposed, and r²SCAN+rVV10, optB88-vdW and RPBE are single points on those structures. optB88-vdW is close kin to rev-vdW-DF2, so their agreement shows little, and RPBE has no dispersion, so it binds large fragments too weakly. A star marks what is adsorbed. Each fragment is alone in its cell on a clean face, where a film that grows is crowded and rough. Energies are electronic, with no zero-point energy unless they say so. The slab is Pt76, with its lowest 38 atoms held, in a cell of 1.29 nm² by 25 Å, with a dipole correction. Its k-mesh is 2×2 shifted for structures and 3×3 shifted for energies, which are extrapolated from a Gaussian smearing of 0.2 eV. Each energy had a search for lower electronic states. rev-vdW-DF2's also tested for a magnet, and the other methods have spin only where it found one. Free molecules and solids were relaxed in rev-vdW-DF2 too, in cells and meshes of their own, and each method has one cutoff for them and the slab. Atoms count as bonded within 1.22 times the sum of their covalent radii plus 0.1 Å, and hollows of different stacking aren't told apart. Wavenumbers are with the slab held still, so by the reduced mass the stretch of a bond to one of its atoms is too low, by up to about half where that atom is much the lighter.", "search": "The learned potential PET-MAD relaxed 112 starts, which were made by docking it at random sites. It then tried 64 changes to the lowest. Another learned potential relaxed 144 more starts. DFT relaxed 3 of the proposed structures.", "known_errors": ["Against 9 binding energies of H, O and small molecules on Ru, Rh and Ir, derived from measurements, the mean absolute error was 0.33 eV (29% of the mean size) in rev-vdW-DF2, 0.49 (43%) in r²SCAN+rVV10, 0.33 (29%) in optB88-vdW and 0.29 (25%) in RPBE. In rev-vdW-DF2, all of them were too strong. RPBE's error is mostly that of NH₃ and two alkanes, which it binds too weakly or not at all. In rev-vdW-DF2, 7 differences between them of over 0.2 eV (0.61 on average) were 25% off, and 100% had the right sign. So rev-vdW-DF2 missed our pass mark (0.2 eV and 25%, with differences under 50% off and 85% right in sign). Trends between faces are barely tested. No measured case had a halogen, a precursor or a large ligand, or was on Mo or a compound.", "In all 26 whole reactions that were checked against tabulated enthalpies (of metal halides, carbonyls and RuO₄), all four methods put the way from the gaseous precursor to the film too far uphill, by a mean 1.6 to 1.9 eV a molecule (47% to 57% of the mean size). Their spread doesn't show this error, and how it's shared among the steps is unknown.", "A random 75 early fragments were searched again, about three times as hard and from another seed. In rev-vdW-DF2 that found a state over 0.1 eV lower (3% of a mean formation energy) in 6 of them, by at most 0.8 eV. The larger ones among them had had about 50 to 65 starts on PET-MAD, where later ones have 112."], "adsorption_energy_eV": {"reaction": "Al(CH3)2F(g) → Al(CH3)2F*", "rev-vdW-DF2": -2.37, "r²SCAN+rVV10": -2.92, "optB88-vdW": -2.3, "RPBE": -1.09, "range": "1.83 eV, 84% of their mean size (0.62 eV without RPBE)", "signs": "agree"}, "formation_energy_eV": {"reaction": "Al(solid) + 2 CH4(g) + HF(g) → Al(CH3)2F* + 1.5 H2(g)", "rev-vdW-DF2": -2.46, "r²SCAN+rVV10": -2.91, "optB88-vdW": -2.64, "RPBE": -1.06, "range": "1.85 eV, 82% of their mean size (0.45 eV without RPBE)", "signs": "agree"}, "desorption": {"about": "Whole, by detailed balance with an ideal gas, assuming that every collision sticks with no barrier, on 15 sites a nm². It may react sooner. The adsorbate's atoms vibrate harmonically on a rigid slab, with imaginary modes and those under 50 cm⁻¹ raised to that, which understates the entropy of what is loosely bound.", "°C": [200, 300, 400], "rev-vdW-DF2_zero_point_change_on_adsorbing_eV": 0.07, "free_energy_of_adsorption_at_10_Pa_eV": {"rev-vdW-DF2": [-0.92, -0.64, -0.36], "r²SCAN+rVV10": [-1.48, -1.19, -0.91], "optB88-vdW": [-0.86, -0.57, -0.29], "RPBE": [0.35, 0.63, 0.92]}, "log10_rate_constant_per_s": {"rev-vdW-DF2": [-5.8, -1.7, 1.2], "r²SCAN+rVV10": [-11.8, -6.6, -2.9], "optB88-vdW": [-5.2, -1.1, 1.7], "RPBE": [7.7, 9.5, 10.7], "range": [19.5, 16.1, 13.6], "range_without_RPBE": [6.6, 5.5, 4.6]}}, "in_rev-vdW-DF2": {"bonded": "Al to 3 Pt; C to 1 Pt (×2)", "bonds_to_the_slab_Å": {"Al1–Pt(s)": [2.36, 2.49, 2.49], "C2–Pt(s)": [2.12], "C6–Pt(s)": [2.12]}, "own_bonds_Å": {"Al1–C2": 2.55, "Al1–F10": 1.66}, "bader_charge_e": 1.25, "bader_charges_e": {"Al1": 2.28, "C2": -0.2, "C6": -0.19, "F10": -0.86}, "work_function_eV": {"clean": 5.95, "with_it": 5.62}, "d_band_centre_of_the_bonded_atoms_when_clean_eV": -2.18, "largest_move_of_a_slab_atom_Å": 0.32, "wavenumbers_cm-1": "72 87 97 118 120 146 167 197 201 207 284 452 455 748 752 781 786 830 1199 1216 1372 1380 1411 1423 2915 2919 2982 2984 3019 3020", "poses_and_their_eV_above_it_on_the_structures_mesh": [["Al to 3 Pt; C to 1 Pt (×2)", 0.0], ["Al to 3 Pt; C to 1 Pt", 0.42]], "structure_Å": "Al1 0.00 0.00 1.90; C2 1.79 -1.76 2.34; H3 2.64 -2.46 2.33; H4 0.95 -2.25 2.84; H5 2.12 -0.87 2.91; C6 1.34 2.13 2.33; H7 0.41 2.41 2.84; H8 1.88 1.35 2.90; H9 2.00 3.01 2.32; F10 -0.39 -0.04 3.51; Pt(s) -1.38 -0.16 -0.01; Pt(s) 1.37 -1.33 0.30; Pt(s) 1.03 1.61 0.30"}, "run_times": ["a search for a fragment's poses with the learned potential PET-MAD (86 atoms): 1,066 s on 16 vCPUs (Intel Xeon).", "relaxations with a learned potential, and not DFT (86 atoms): 31 s on one shared H100.", "rev-vdW-DF2 relaxation of a slab, 4 runs (76 to 86 atoms): 85 to 422 s each on 16 vCPUs (AMD EPYC, Intel Xeon).", "rev-vdW-DF2 single point on a slab, with a search for lower electronic states, 3 runs (76 to 86 atoms): 26 to 516 s each on 16 vCPUs (AMD EPYC).", "r²SCAN+rVV10 single point on a slab, with a search for lower electronic states, 2 runs (76 to 86 atoms): 201 to 724 s each on 16 vCPUs (AMD EPYC, Intel Xeon).", "optB88-vdW single point on a slab, with a search for lower electronic states, 2 runs (76 to 86 atoms): 106 to 148 s each on 16 vCPUs (AMD EPYC, Intel Xeon).", "RPBE single point on a slab, with a search for lower electronic states, 2 runs (76 to 86 atoms): 88 to 119 s each on 16 vCPUs (AMD EPYC, Intel Xeon).", "rev-vdW-DF2 force constants of an adsorbate by finite differences in the DFT code, 2 runs (86 atoms): 693 to 1,287 s each on 16 vCPUs (AMD EPYC, Intel Xeon)."]}